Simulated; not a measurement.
{"formula": "BaLu2O4", "space_group": "Pnma", "property": "point defect", "of": {"defect": "F on O's site", "site": ["O", "4c", 0.3866, 0.25, 0.5179]}, "method": {"name": "HSE06 supercell at one k-point, with the atoms relaxed from where r²SCAN left them after a search in PBEsol, and corrected for its size, with r²SCAN's changes of energy in a larger supercell of 168 atoms", "program": "VASP 6.6.1, with our DFT code for the band gap and the permittivities, and pydefect 0.10.1 for the correction", "known_error": "Twenty donors' levels were 0.13 eV from measured ones on average, but the eight deeper than 0.1 eV were 0.3 off and the worst 1.2; those tests had no larger supercell and no relaxation in the hybrid."}, "notes": ["Only the nearest neighbours are listed, so longer bonds may be left out. An element's sites are numbered in the order in which the structure lists them.", "The remaining notes are on the crystal's structure and ground state.", "The gap in r²SCAN is typically 20 to 30% too narrow, by our tests."], "caution": "Some of these results are doubtful; see the notes after them.", "values": {"host_band_gap_eV": 4.72, "stable_charges": [1, 0], "transition_levels": [{"charges": "+1/0", "above_valence_band_eV": 4.69, "below_conduction_band_eV": 0.03, "kind": "shallow donor"}]}, "structure": {"cell": {"a": 10.299, "b": 3.379, "c": 11.93}, "sites": [["Ba", "4c", 0.2463, 0.25, 0.1499], ["Lu", "4c", 0.0724, 0.25, 0.3897], ["Lu", "4c", 0.0782, 0.25, 0.8921], ["O", "4c", 0.07, 0.25, 0.5738], ["O", "4c", 0.2908, 0.25, 0.8461], ["O", "4c", 0.3866, 0.25, 0.5179], ["O", "4c", 0.4804, 0.25, 0.2825]], "relaxed_in": "r²SCAN", "starting_structure": "a calculated one from the Materials Project"}, "ground_state": {"method": "r²SCAN", "program": "our DFT code", "energy_above_hull_meV_per_atom": 0, "magnetic_order": "none"}, "notes_on_the_results": {"notes": ["Charges from +1 to −1 were calculated, in a supercell of 84 atoms whose images lie 10.1 Å apart. There, at one mean-value k-point, away from Γ, VASP relaxed 36 defect structures with PBEsol, and then, with r²SCAN, the best at each charge that the defect held. A relaxation stops, often at its first step in the second functional, once it is predicted to gain under 4 meV more in the first or 8 meV in the second, and that gain is counted. One that runs out of steps may have up to 50 meV left. The size correction (after Kumagai and Oba) uses a static permittivity of 16.3 to 18.8 by axis. Each of three sites of O had its own search through the charges. The numbers here are for the site O3, on which the defect costs least in r²SCAN, to within 0.05 eV, at a charge of +1. Of the four sites that O has, only three were calculated.", "VASP then relaxed the perfect cell and two of the defect's structures in HSE06, on the same lattice. The perfect cell's atoms moved by up to 0.01 Å, which gained 0.02 eV, and the defect's structures were given the same moves beforehand. The valence-band top is the perfect cell's highest level, moved by r²SCAN's step from its k-point to the true top. The gap of 4.72 eV is HSE06's by our DFT code on r²SCAN's structure, plus the 0.03 eV by which relaxing widened it at the cell's k-point.", "With r²SCAN, VASP also relaxed the states that are stable or nearly so in a larger supercell, of 168 atoms whose images lie 14.5 Å apart, and corrected them likewise. That changed their energies by −0.01 eV at +1. HSE06 wasn't run in that cell, and its energies at those charges are given the same changes.", "As the Fermi level rises through the gap, the defect's charge goes from +1 to 0. (+1/0) is shallow: no deeper state of its electron was found, and a hydrogen-like model with a calculated band mass of 0.57 free-electron masses binds it by roughly 0.026 eV. No negative state was found to be stable in the gap.", "Counting from the valence-band top, the study from r²SCAN's energies, in HSE06's gap of 4.69 eV on r²SCAN's structure, has (+1/0) shallow, about 0.026 eV from the conduction-band bottom by a hydrogen-like model.", "At a charge of +1, it has 3 Lu at 2.41 Å, 2 Ba at 2.71 Å and 2 O at 2.88 Å, where O had 3 Lu at 2.25 to 2.29 Å, 2 Ba at 2.67 Å and 2 O at 2.93 Å.", "In HSE06 some of the charge is in a band at a charge of 0, so that state is left out.", "The defect's own relaxation in HSE06 gained 0.00 eV at +1.", "At a charge of −1 the extra electrons spread widely from each of the search's usual starting structures that settled in PBEsol, whose conduction band lies too low. So four distorted starting structures were relaxed again at a k-point where that band lies 0.99 eV higher. None gave a settled structure with those electrons localised in the gap. A DX centre isn't ruled out.", "The levels on the other sites are only for information, and are from r²SCAN's energies in the first supercell, counted from HSE06's valence-band top. On O1 it costs 0.05 eV more in mid-gap, and has (+1/0) shallow, about 0.026 eV from the conduction-band bottom by a hydrogen-like model. On O2 it costs 0.33 eV more in mid-gap, and has (+1/0) shallow, about 0.026 eV from the conduction-band bottom by a hydrogen-like model.", "These further numbers aren't settled. A state at a charge of 0 isn't counted, since some of the charge is in a band. If it is counted, then by HSE06's own states, at +1 and 0, (+1/0) lies 0.11 eV inside the conduction band. The energy of so spread an electron depends on the cell. At its one k-point, the perfect crystal's lowest empty level lies 0.34 eV above the conduction-band bottom, and the electron gains up to 0.11 eV by exchange with itself.", "A shallow level's depth isn't the hybrid's own, since the model takes its mass and permittivity from the study in r²SCAN. HSE06 often makes so wide a gap too narrow, by a few tenths of an eV or, in the widest, by over 2 eV, so levels may lie further from one edge or both than is given, and one just inside the true gap may be missed.", "The remaining notes are on the crystal's structure and ground state.", "Learned potentials relaxed some other structures of this formula and put them higher, and DFT didn't calculate them, so one may still be lower."]}, "run_times": {"this_property": ["Our DFT code, r²SCAN single point (28 atoms, 24 k-points): 40 s on 4 vCPUs (Intel Xeon Platinum 8259CL).", "Our DFT code, HSE06 single point with band energies (28 atoms, 12 k-points, bands at 3 k-points): 2.3 min on 16 vCPUs (AMD EPYC).", "Our DFT code, r²SCAN single point with band energies (28 atoms, 48 k-points, bands at 4 k-points): 24 s on 4 vCPUs (AMD EPYC 9R45).", "Our DFT code, r²SCAN DFPT Γ-point phonons, permittivity and Born charges with their ground state (28 atoms, 24 k-points, further k-points of its own for the field's response): 7 s on one H100 GPU.", "pydefect, finite-size charge corrections, 35 runs: 2 to 3 s each on 4 vCPUs, summing to 73 s.", "Its runs, timed or not, include those on the perfect crystal, and the semilocal search for the defect's structures."]}}